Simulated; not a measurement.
{"material": "amorphous Ti₃₉Y₃₅Zr₂₆ oxide", "nominal_atomic_percent": {"O": 64.6, "Ti": 13.81, "Y": 12.39, "Zr": 9.2}, "how_its_cells_were_made": "The learned potential PET-MAD-S 1.6 cooled 6 melts of about 98 atoms (starting temperature 3600 to 4300 K) at 80 to 250 K/ps, with its pressure corrected to DFT's, to 45% of their starting temperature, and then to 300 K in a few ps. VASP, in r²SCAN+rVV10 without spin, then relaxed each glass's atoms and volume at 0 K. Springs kept the hot anions from pairing. So fast a quench leaves more disorder than a real glass has, and the composition may really crystallise or unmix.", "cell": "Number 2 of 6. One cell's values scatter about the glass's.", "atoms_in_the_cell": {"O": 62, "Ti": 13, "Y": 12, "Zr": 9}, "structure": {"method": "A learned potential's quench, last relaxed in r²SCAN+rVV10 by our DFT code.", "cubic_cell_side_angstrom": 10.677, "positions_angstrom": {"O": [[6.74, 3.24, 6.28], [5.64, 8.22, 2.44], [1.33, 6.13, 5.89], [8.98, 6.44, 6.0], [3.74, 0.54, 1.0], [2.27, 1.14, 4.29], [5.76, 8.54, 5.29], [2.98, 9.72, 9.07], [0.2, 6.0, 0.27], [7.34, 2.69, 8.76], [2.04, 6.74, 2.67], [10.49, 2.92, 9.65], [6.77, 2.88, 3.2], [2.78, 6.14, 0.26], [8.71, 0.37, 9.99], [4.67, 6.13, 8.18], [2.5, 1.97, 9.9], [0.64, 9.6, 4.08], [0.7, 8.85, 10.43], [2.39, 9.58, 6.44], [4.86, 0.27, 5.88], [7.5, 8.77, 7.34], [4.7, 3.83, 0.48], [4.29, 2.48, 4.2], [5.79, 6.6, 10.66], [8.12, 8.43, 10.47], [10.33, 9.5, 6.55], [1.98, 3.59, 1.66], [5.39, 0.27, 2.86], [5.07, 0.71, 8.68], [10.51, 1.6, 7.04], [10.16, 4.31, 3.15], [2.41, 1.54, 6.89], [8.3, 8.75, 4.82], [1.82, 3.98, 8.12], [10.39, 8.2, 1.85], [5.16, 5.47, 3.4], [8.04, 4.41, 0.05], [9.39, 3.99, 6.21], [5.52, 9.24, 0.15], [6.2, 5.94, 5.97], [8.57, 10.03, 2.29], [4.82, 3.16, 8.56], [2.9, 8.75, 0.95], [3.68, 7.03, 5.86], [7.42, 0.56, 4.56], [7.23, 0.59, 7.14], [3.46, 9.52, 3.52], [0.79, 0.32, 9.0], [0.47, 0.51, 1.25], [7.67, 4.98, 4.37], [3.9, 4.18, 5.97], [2.21, 7.03, 8.47], [1.37, 3.62, 4.82], [7.72, 5.55, 8.25], [7.79, 6.68, 1.96], [10.44, 7.18, 4.16], [6.5, 1.47, 0.52], [4.96, 8.85, 7.86], [8.94, 2.26, 1.67], [10.17, 1.32, 4.46], [9.85, 7.55, 8.27]], "Ti": [[7.88, 5.07, 6.51], [9.81, 8.76, 3.55], [9.08, 8.16, 6.72], [4.1, 0.47, 4.19], [6.68, 7.81, 0.95], [6.87, 9.96, 5.71], [3.8, 10.26, 7.5], [1.05, 2.02, 8.36], [1.32, 7.3, 1.07], [5.18, 7.31, 6.69], [2.81, 2.79, 5.44], [4.4, 9.54, 1.83], [6.03, 2.13, 7.68]], "Y": [[2.04, 7.9, 4.55], [3.95, 7.7, 9.74], [8.67, 1.94, 5.9], [6.79, 7.04, 3.99], [9.0, 6.4, 9.94], [6.03, 4.75, 9.5], [1.52, 4.3, 10.33], [8.19, 4.41, 2.32], [1.0, 8.8, 8.22], [3.53, 5.06, 2.01], [6.9, 10.03, 9.16], [0.54, 2.36, 2.8]], "Zr": [[9.71, 9.81, 0.62], [7.27, 1.09, 2.44], [2.74, 5.55, 7.23], [8.66, 2.42, 10.32], [4.55, 1.99, 10.45], [0.83, 0.37, 5.64], [5.67, 4.01, 4.61], [10.48, 5.21, 4.92], [2.0, 0.0, 0.03]]}}, "density": {"method": "The volume that VASP's r²SCAN+rVV10 gave after the learned potential's quench.", "known_error": "It was 4% from the measured density (root mean square) in 45 oxide glasses and dense films.", "g_per_cm3": 4.78}, "thermal_conductivity": {"method": "Calculated by the harmonic theory of Allen and Feldman, in r²SCAN+rVV10 without spin, by our plane-wave PAW DFT code. That relaxed the cell's atoms again at its volume, to 0.003 eV/Å, and found its force constants by perturbation theory, at 500 eV and Γ. They were interpolated to 4×4×4 wavevectors, with the long-ranged forces of the Born charges. A mode's diffusivity sums its couplings to the others by the heat flux, and we gave that sum's delta function a Gaussian's standard deviation of 1.2 meV, which is four spacings of the lower half of the modes. The modes have Bose–Einstein statistics, and the structure is frozen at every temperature. Anharmonicity, the long free paths of sound waves, any electrons' heat and a film's interfaces are left out.", "known_error": "It usually reads low, and it failed its check on films. For about 55 bulk oxide glasses at room temperature, it gave a median 0.8 of the measured value, and 0.65 to 1.1 for eight in ten. About a quarter of those were measured as diffusivities, which we multiplied by our own heat capacities. For 19 oxide and nitride films the median was 0.8 too, but that range was 0.5 to 1.6, and it predicted the changes between one laboratory's films no better than assuming none. In–Zn and In–Ga–Zn oxides read 0.45 to 0.75, and no oxide of Hf or Zr could be checked. Other temperatures are nearly unchecked, and the cold values can be much lower still, as Si₃N₄'s was at 100 K.", "at_300_k_w_per_m_k": 0.981, "along_x_y_and_z_at_300_k_w_per_m_k": [0.966, 1.04, 0.941], "by_temperature_w_per_m_k": {"100 K": 0.467, "150 K": 0.667, "200 K": 0.81, "250 K": 0.911, "300 K": 0.981, "400 K": 1.07, "500 K": 1.12, "600 K": 1.15}}, "dielectric_response": {"method": "Perturbation theory in r²SCAN+rVV10 by our DFT code, on a shifted 2×2×2 mesh, with the ions' part from the harmonic modes at Γ. One soft mode can dominate that part in a cell.", "known_error": "These weren't themselves checked against measurements. In 356 oxide cells both constants were a median 2% above those of a method in VASP, whose static constant erred by about 25% against measured oxides. That one was 1.6 to 1.8 times too high for five of nine films with much La or Zr, and only 0.4 to 0.6 of the four highest measured constants, those of Nb₂O₅, SrTa₂O₆, LaLuO₃ and a bismuth borate.", "electronic_dielectric_constant": 4.6, "static_dielectric_constant": 21.5, "mean_born_charges_e": {"O": -2.54, "Ti": 4.82, "Y": 3.96, "Zr": 5.24}}, "notes_on_the_results": {"remarks": ["2 of the 6 melts showed Bragg peaks at first, and ended amorphous only when cooled again, faster."]}, "run_times": ["r²SCAN+rVV10 relaxation, perturbation theory with a field and Allen–Feldman sums in our DFT code (96 atoms): 568 s on 16 vCPUs (AMD EPYC)."]}